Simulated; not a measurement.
{"formula": "KNd(SO4)2", "space_group": "P-1", "property": "relaxed structure and formation energy", "method": {"name": "r²SCAN", "program": "our DFT code", "known_error": "On compounds of trivalent lanthanides with 4f in the core in our tests, it missed measured volumes by 1.5% and five formation enthalpies by 0.1 eV per atom on average. Its competing phases and elements may have used any of our builds. Put on one zero, their energies agreed within 0.13 meV per atom in nine of ten, but about one magnetic run in fifty ended in another state."}, "notes": ["The hull is built from a list of measured and predicted phases of these elements, in the same method. Most of those were relaxed by a learned potential and then loosely by DFT, which in a few left the potential's cell as it was.", "A label such as S1 counts that element's sites, in the structure's order.", "Nd is calculated as trivalent, with its 4f electrons held in the core, so their moment and levels are left out. Its PAW file is pslibrary's, regenerated with an added f projector that was set by agreement with VASP.", "Holding 4f in the core leaves false steps in formation energy from one lanthanide to the next. In our tests against measurement, and relative to La₂O₃, the sesquioxides in plain r²SCAN are bound too weakly by 0.4 eV for each Pr, 0.25 for Nd and 0.1 for Sm, and too strongly by up to 0.1 for Tb to Er and 0.2 for Tm. Gd's and Lu's, with 4f in the valence, are 0.15 and 0.2 too weak on that scale. The steps are smaller in alloys. The energy above the hull mostly cancels these steps. A frozen 4f shell overstates the lanthanides' contraction. In our r²SCAN tests against measured cells, insulators' volumes were typically 2% too large with Pr or Nd and 1 to 2% too small with Dy to Tm, against 0.5% too large with Y, La or Lu.", "The gap in r²SCAN is usually too narrow, but the 4f levels that are left out, above all Pr's and Tb's, can really lie inside a wide gap, and make the real one narrower still."], "caution": "Some of these results are doubtful; see the notes after them.", "values": {"formation_energy_eV_per_atom": -2.263, "energy_above_hull_meV_per_atom": 5, "band_gap_eV": 6.3, "gap_is_direct": false, "least_direct_gap_eV": 6.33, "density_g_per_cm3": 3.92, "volume_Å3_per_atom": 13.24, "magnetic_order_without_4f_moments": "none", "dimensions_of_bonding": 3, "is_polar": false, "nearest_neighbours_Å": {"S–O": 1.47, "Nd–O": 2.42, "K–O": 2.67}, "neighbours": {"K": "10 O at 2.67 to 3.27 Å [2 more O at 3.39 to 3.48 Å]", "Nd": "9 O (8 at 2.42 to 2.60 and 1 at 2.96 Å) [1 more O at 3.47 Å]", "S1 and S2": "4 O at 1.47 to 1.49 Å", "O1 and O8": "1 S at 1.48 to 1.49 Å, 1 Nd at 2.47 to 2.50 Å and 2 K at 2.70 to 2.98 Å", "O2": "1 S at 1.49 Å, 2 Nd at 2.51 and 2.96 Å and 1 K at 3.08 Å", "O3, O4 and O7": "1 S at 1.48 Å, 1 Nd at 2.42 to 2.55 Å and 1 K at 2.67 to 2.85 Å", "O5": "1 S at 1.47 Å and 1 Nd at 2.47 Å", "O6": "1 S at 1.47 Å, 1 Nd at 2.60 Å and 2 K at 2.83 and 3.27 Å"}, "shortest_distances_of_other_pairs_Å": {"Nd–S": 3.11, "K–S": 3.38}, "lowest_mixture_of_other_formulas": [{"formula": "Nd2(SO4)3", "space_group": "C2/c", "share_of_atoms": 0.708, "formation_energy_eV_per_atom": -2.309, "structure_is_from": "the Materials Project"}, {"formula": "K2SO4", "space_group": "Pnma", "share_of_atoms": 0.292, "formation_energy_eV_per_atom": -2.047, "structure_is_from": "the Materials Project"}], "energy_above_that_mixture_meV_per_atom": -31}, "measured": ["Measured: density 3.7 g/cm³ (triclinic, pycnometry).", "Measured: density 3.78 g/cm³ (triclinic, X-ray).", "Measured: volume 13.70 Å³/atom (diffraction)."], "structure": {"cell": {"a": 5.427, "b": 6.955, "c": 8.447, "alpha": 86.06, "beta": 88.56, "gamma": 88.26}, "sites": [["K", "2i", 0.2487, 0.1512, 0.3131], ["Nd", "2i", 0.185, 0.3187, 0.7961], ["S", "2i", 0.2581, 0.6731, 0.4309], ["S", "2i", 0.2788, 0.8014, 0.954], ["O", "2i", 0.037, 0.8061, 0.4248], ["O", "2i", 0.123, 0.6395, 0.9136], ["O", "2i", 0.164, 0.8783, 0.0978], ["O", "2i", 0.2225, 0.5359, 0.3069], ["O", "2i", 0.2758, 0.5773, 0.5904], ["O", "2i", 0.288, 0.9507, 0.8222], ["O", "2i", 0.4673, 0.2737, 0.0136], ["O", "2i", 0.4828, 0.7848, 0.3927]], "relaxed_in": "r²SCAN", "before_relaxation": {"source": "a calculated one from the Materials Project", "space_group": "P-1", "cell": {"a": 5.38, "b": 6.889, "c": 8.563, "alpha": 85.83, "beta": 89.16, "gamma": 88.59}, "sites": [["K", "2i", 0.2406, 0.1526, 0.3075], ["Nd", "2i", 0.1966, 0.317, 0.7896], ["S", "2i", 0.2569, 0.6755, 0.4316], ["S", "2i", 0.2793, 0.7958, 0.9511], ["O", "2i", 0.0348, 0.8078, 0.4255], ["O", "2i", 0.1356, 0.6318, 0.9011], ["O", "2i", 0.155, 0.8644, 0.0916], ["O", "2i", 0.2209, 0.538, 0.31], ["O", "2i", 0.2783, 0.5784, 0.5877], ["O", "2i", 0.2884, 0.951, 0.8251], ["O", "2i", 0.4646, 0.2726, 0.0118], ["O", "2i", 0.4809, 0.7901, 0.3941]]}}, "notes_on_the_results": {"notes": ["DFT reaches this structure both by itself and after a learned potential has taken the relaxation's first steps. No distortion of lower symmetry was looked for, except any that an order of spins or orbitals brings, so the crystal may be unstable against one.", "Through its 9 O, Nd shares edges with 1 Nd and 2 S, and corners with 5 S. Through its 4 O, S1 shares an edge with 1 Nd, and corners with 2 Nd. Through its 4 O, S2 shares an edge with 1 Nd, and corners with 3 Nd. That count leaves out K.", "The formation energy is relative to bcc K, double hcp Nd, orthorhombic S₈ and O₂ molecules.", "The crystal lies 5 meV per atom above another structure of this formula, a measured one (COD 1540153) in space group P2_1/c. That structure has a formation energy of −2.268 eV per atom and 13.7 Å³ per atom, and is listed with 48 atoms in its primitive cell. On its own mesh of k-points, that structure's gap is 6.3 eV in r²SCAN.", "No moments survive from a start with parallel spins.", "The band gap is indirect, from Γ to a point near k = (0.16, 0.11, −0.35). The least direct gap lies at the zone-boundary point k = (0, 0, 0.5). Here k is in the reciprocal axes of the conventional cell."]}, "run_times": {"relaxation_and_ground_state": ["The learned potential PET-OMat, first guess at the structure, which DFT may not use (24 atoms): 13 s on 4 vCPUs (AMD EPYC).", "Our DFT code, r²SCAN single point, 3 runs (24 atoms): from 9 s to 27 s (both of those: 36 k-points, spin-polarised) on 16 vCPUs, summing to 50 s.", "Our DFT code, r²SCAN relaxation, 3 runs (24 atoms): from 7 s (36 k-points, 2 steps) to 22 s (36 k-points, 10 steps) on 16 vCPUs (AMD EPYC), summing to 39 s.", "Our DFT code, r²SCAN single point with band energies, 2 runs (24 atoms, 36 k-points): 9 s (bands at 30 k-points) and 17 s (bands at 113 k-points) on 16 vCPUs (AMD EPYC).", "Together these used 32 vCPU-minutes."]}}